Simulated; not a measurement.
{"formula": "LaNi3CuZn", "space_group": "P2/m", "property": "optical response and colour of a metal", "method": {"name": "r²SCAN", "program": "dft", "known_error": "In our tests on 21 metals, its reflectance near 633 nm missed the measured one by 4 percentage points in the median, but by 19 to 28 in copper, TiN and AuAl₂, and in an earlier test by 38 in VN."}, "notes": ["The spectrum is that of independent particles, without local fields or spin–orbit coupling. The free electrons' damping isn't calculated, but taken as 0.1 eV. The transitions between bands are smeared by 0.1 eV, and their lifetimes, which would smooth peaks and dips, are left out.", "A reflectance is a flat surface's at normal incidence, and the colour is that of its mirror reflection in daylight. They and ε are means over polarisations. The film is free-standing and has that mean ε, and the sunlight is AM1.5G. The sphere is far smaller than the wavelength, and a value for a range is a mean over photon energy.", "r²SCAN misplaces the f levels of La, so the transitions from or to them are unreliable.", "The lowest plasmon is taken as the first energy at which ε₁ rises through zero with an ε₂ under 2, or under 5 if that zero is sharp. The strongest peak of energy loss can lie far higher. Over 8 eV ε₁ often grazes zero, so the plasmon can be many eV wide, and another zero could have counted. Its energy hasn't been tested against measurement."], "structure": {"cell": {"a": 4.981, "b": 4.047, "c": 5.048, "beta": 119.41}, "sites": [["La", "1a", 0, 0, 0], ["Ni", "1h", 0.5, 0.5, 0.5], ["Ni", "2m", 0.3423, 0, 0.6613], ["Cu", "1e", 0.5, 0.5, 0], ["Zn", "1f", 0, 0.5, 0.5]], "relaxed_in": "r²SCAN", "starting_structure": "a calculated one, made by putting other elements into a structure from the Materials Project or the Crystallography Open Database and relaxing it with the learned potential PET-OMat"}, "values": {"unscreened_plasma_energy_of_free_electrons_eV": 3.28, "least_unscreened_plasma_energy_over_polarisations_eV": 2.68, "polarisation_of_plasmon_and_onset": "in the direction in which the crystal conducts best", "lowest_plasmon_eV": 12.88, "interband_onset_eV": null, "reflectance_percent": {"450 nm": 56, "550 nm": 61, "633 nm": 63, "650 nm": 64}, "permittivity_at_633_nm": {"ε1": -8.1, "ε2": 19}, "interband_ε2": {"0.5 eV": 100, "0.75 eV": 76, "1 eV": 54, "1.25 eV": 38, "1.5 eV": 30, "2 eV": 18, "3 eV": 11, "5 eV": 6.4}, "plasmonic_quality_−ε1/ε2_at_633_nm": 0.42, "colour_CIELAB": {"L*": 82, "a*": -1, "b*": 4, "C*": 4}, "sunlight_absorbed_by_an_opaque_piece_percent": 35, "daylight_through_a_10_nm_film_percent": 24, "width_of_hyperbolic_range_eV": 0.0, "absorption_of_a_small_sphere_in_water_um2_per_um3": {"400 to 700 nm": 18, "700 to 1350 nm": 4.0}, "mean_interband_ε2_from_800_to_2500_nm": 57}, "ground_state": {"method": "r²SCAN", "program": "dft", "energy_above_hull_meV_per_atom": 4, "magnetic_order": "none"}, "notes_on_the_results": {"notes": ["The free electrons' plasma energy is 3.28 eV (3.6 at 49° from a, 3.5 along b and 2.7 at 20° from c). The plasmon is given for light polarised in the direction in which the crystal conducts best. With the transitions between bands, the lowest plasmon lies at 12.88 eV, where that polarisation's ε₁ rises through zero and ε₂, with the free electrons' part, is 1.1.", "For light polarised in the direction in which the crystal conducts best, the ε₂ of the transitions between bands is already over 1 at 0.3 eV, the lowest energy that is looked at, so no onset is given. A clear window, in which it stays under 1 just above the plasmon, is looked for only where the plasmon lies under 5 eV.", "At 633 nm, depending on the polarisation, the reflectance runs from 58 to 67%, a contrast of 9 points.", "The absorption of a small sphere of it in water has no strong, clear peak between 0.5 and 5 eV, but rises to 83 μm² per μm³ by 5 eV. The sphere's plasmon needs ε₁ near −3.5 and a small ε₂.", "From 6.90 eV to 8 eV, the highest that is looked at, ε₁ is negative for one polarisation and positive for another, and that is the widest of several such stretches. But to count as hyperbolic it has to be larger in size than ε₂ in both, and no such range is 0.05 eV wide. Within that stretch it comes nearest at 7.68 eV, where ε is −1.9 + 3.1i at 52° from a and 0.84 + 3.2i along b."]}, "run_times": {"this_property": ["r²SCAN single point with independent-particle optics (6 atoms, 720 k-points, 55 empty bands, k·p interpolation between the k-points): 86 min on 4 vCPUs (AMD EPYC)."]}}